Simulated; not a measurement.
{"formula": "Ca2YRh9", "space_group": "R-3m", "property": "Bader charges", "method": {"name": "r²SCAN, with Bader's analysis of the density", "program": "our DFT code", "known_error": "In our tests on over 100 crystals, our DFT code's and VASP's mean charges of an element differed by 0.01 e in the median, and by about 0.3 e at most, in perchlorates, where our DFT code's match a calculation with all the electrons."}, "notes": ["Sites are numbered by element in the order of the structure's list, and are given only where an element's atoms differ by 0.05 e or more.", "A Bader charge is not an oxidation state: in a salt it's usually smaller, and in an alloy it also counts how the atoms share the space.", "Our own script averages the atoms' charges, and gives any maximum of the density on a bond between two like atoms of a non-metal or metalloid to those atoms.", "Electrons between the atoms, as in an electride, count as an atom's unless the density has a maximum there."], "structure": {"cell": {"a": 5.232, "c": 26.052}, "sites": [["Ca", "6c", 0, 0, 0.1407], ["Y", "3a", 0, 0, 0], ["Rh", "3b", 0, 0, 0.5], ["Rh", "6c", 0, 0, 0.3324], ["Rh", "18h", 0.1654, 0.8346, 0.4145]], "relaxed_in": "r²SCAN", "starting_structure": "a calculated one from the Alexandria database"}, "values": {"mean_charges_e": {"Ca": 1.35, "Y": 1.84, "Rh": -0.5}, "charges_of_unlike_sites_e": {"Rh1": -0.7, "Rh2": -0.37, "Rh3": -0.52}, "mean_basin_volumes_Å3": {"Ca": 12.7, "Y": 14.8, "Rh": 18.4}}, "ground_state": {"method": "r²SCAN", "program": "our DFT code", "energy_above_hull_meV_per_atom": 36, "magnetic_order": "none"}, "run_times": {"this_property": ["Our DFT code, r²SCAN single point with Bader charges (12 atoms, 500 k-points): 48 s on 4 vCPUs (Intel Xeon)."]}}